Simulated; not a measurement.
{"formula": "TbCoGa", "space_group": "Pnma", "property": "magnetic moments under pressure", "method": {"name": "r²SCAN, from cells of slightly less and more volume with the shape and atoms relaxed, at 0 K", "program": "our DFT code", "known_error": "In our tests of r²SCAN on three strongly magnetic metals, the net moment's fall with pressure was within 12% of the measured one in two of them, but three times too small in YFe₂, and in 29 crystals whose d ln m/d ln V was 1 or more, another meta-GGA found no magnetic order in half, and typically differed by a factor of two in the rest; none of those tests used our PAW files with 4f in the core."}, "notes": ["The remaining notes are on the crystal's structure and ground state.", "Tb is calculated as trivalent, with its 4f electrons held in the core, so their moment and levels are left out. Its PAW file is pslibrary's, regenerated with an added f projector that was set by agreement with VASP.", "r²SCAN puts the magnetic metals Cr, Fe and Co too low in energy beside many of their compounds, so one that has been made can seem unstable, most of all where that element is among its competing phases.", "r²SCAN can give a metal moments that are too large, or that the real one lacks, and can choose the wrong order."], "caution": "The crystal's structure or ground state is in some doubt; see the notes after the results.", "values": {"log_moment_slope_with_log_volume": 4.36, "hydrostatic_bulk_modulus_GPa": 80.2}, "structure": {"cell": {"a": 6.738, "b": 4.131, "c": 7.613}, "sites": [["Tb", "4c", 0.025, 0.25, 0.1846], ["Co", "4c", 0.2744, 0.25, 0.8786], ["Ga", "4c", 0.154, 0.25, 0.5612]], "relaxed_in": "r²SCAN", "starting_structure": "a calculated one from the Materials Project"}, "ground_state": {"method": "r²SCAN", "program": "our DFT code", "energy_above_hull_meV_per_atom": 100, "magnetic_order_without_4f_moments": "antiferromagnetic"}, "notes_on_the_results": {"notes": ["With 2% less and more volume (steps of 0.02 in ln V), and the shape and atoms relaxed, in the same magnetic order, the pressure changes by +1.69 and −1.52 GPa, which is a bulk modulus of 80.2 GPa. Each 1% of volume changes a by 0.44%, b by 0.40% and c by 0.16%.", "The integral of the spin density's size, which is 0.49 μB per atom, changes by −9.24% when squeezed and by +8.22% when stretched, so d ln m/d ln V is 4.36.", "The remaining notes are on the crystal's structure and ground state.", "Another structure of this formula, one from OQMD in space group Pnma too but with its atoms arranged differently, lies 67 meV per atom below the crystal.", "In its magnetic order, a distortion strains the crystal by up to 0.4% and shifts atoms by up to 0.01 Å, which is averaged out in the structure that is given."]}, "run_times": {"this_property": ["Our DFT code, r²SCAN relaxation in a fixed cell, 9 runs (24 atoms, 240 k-points, spin-polarised): from 94 s (3 steps) to 4.0 min (4 steps) on 16 vCPUs (AMD EPYC), summing to 22 min."]}}